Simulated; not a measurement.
{"formula": "La2Au3Sn6", "space_group": "I4mm", "property": "relaxed structure and formation energy", "method": {"name": "r²SCAN", "program": "dft", "known_error": "On alloys and other crystals with few anions or none in our tests, it missed measured formation enthalpies by 0.05 eV per atom and volumes by 1.5% on average. Its competing phases and elements may have used any of our builds. Put on one zero, their energies agreed within 0.13 meV per atom in nine of ten, but about one magnetic run in fifty ended in another state."}, "notes": ["A learned potential took the relaxation's first steps, and DFT finished it. No distortion of lower symmetry was looked for, except any that an order of spins or orbitals brings, so the crystal may be unstable against one.", "The values with spin–orbit coupling rest on a further run, with no atom moved. All the others leave it out.", "The hull is built from a list of measured and predicted phases of these elements, in the same method. Most of those were relaxed by a learned potential and then loosely by DFT, which in a few left the potential's cell as it was.", "In our tests the cohesive energies of 22 transition metals missed by 0.4 eV per atom on average, and a compound carries its elements' errors in proportion.", "The states at the Fermi level are averaged over about 0.1 eV.", "A label such as La1 counts that element's sites, in the structure's order.", "The formation energy is relative to double hcp La, fcc Au and grey Sn.", "r²SCAN puts grey tin, the reference for Sn, about 0.1 eV per atom too far below white tin, the metal (against the real difference in Mehl et al., arXiv:2010.07168). So a metal's formation energy can be about 0.1 eV too high for each Sn atom, as our fit to measured intermetallics also finds, with a wide scatter. That changes its energy above the hull only where elemental Sn is a competing phase."], "values": {"formation_energy_eV_per_atom": -0.533, "energy_above_hull_meV_per_atom": 40, "cohesive_energy_eV_per_atom": 3.96, "band_gap_eV": 0.0, "states_at_fermi_level_per_eV_per_atom": 0.42, "unenhanced_sommerfeld_coefficient_mJ_per_K2_per_mol_of_atoms": 1.0, "density_g_per_cm3": 9.19, "volume_Å3_per_atom": 25.98, "magnetic_order": "none", "formation_energy_with_spin_orbit_eV_per_atom": -0.541, "band_gap_with_spin_orbit_eV": 0.0, "states_at_fermi_level_with_spin_orbit_per_eV_per_atom": 0.43, "dimensions_of_bonding": 3, "is_polar": true, "nearest_neighbours_Å": {"Au–Sn": 2.63, "Sn–Sn": 2.89, "La–Sn": 3.35}, "neighbours": {"La1": "8 Sn (4 at 3.47 and 4 at 3.74 Å) and 8 Au (4 at 3.53 and 4 at 3.55 Å) [1 more Sn at 4.39 Å]", "La2": "8 Sn (4 at 3.35 and 4 at 3.41 Å) and 4 Au at 3.40 Å [distorted cuboctahedron; 1 more Sn at 4.00 Å]", "Au1": "5 Sn (1 at 2.63 and 4 at 2.77 Å) and 4 La at 3.53 Å", "Au2": "4 Sn (2 at 2.73 and 2 at 2.84 Å), 4 Au at 3.24 Å and 4 La (2 at 3.40 and 2 at 3.55 Å)", "Sn1": "5 Au (1 at 2.63 and 4 at 2.73 Å) and 4 La at 3.47 Å [1 more La at 4.00 Å]", "Sn2": "4 Au at 2.84 Å and 4 La at 3.35 Å", "Sn3": "2 Au at 2.77 Å, 5 Sn (1 at 2.89 and 4 at 3.24 Å) and 2 La at 3.74 Å", "Sn4": "5 Sn (1 at 2.89 and 4 at 3.24 Å) and 2 La at 3.41 Å"}, "lowest_mixture_of_other_formulas": [{"formula": "LaAu2Sn2", "space_group": "P2_1/m", "share_of_atoms": 0.455, "formation_energy_eV_per_atom": -0.669, "structure_is_from": "our own calculations"}, {"formula": "LaAuSn", "space_group": "P6_3mc", "share_of_atoms": 0.273, "formation_energy_eV_per_atom": -0.956, "structure_is_from": "the Materials Project"}, {"formula": "Sn", "share_of_atoms": 0.273}], "energy_above_that_mixture_meV_per_atom": 31}, "measured": ["Measured on La2Au3Sn6 (La2Zn3Ge6 type, Cmcm): Sommerfeld coefficient 0.107 mJ/(K²·mol of atoms) (polycrystal, from C/T fit at 0.4-4 K, specific heat).", "Measured on La2Au3Sn6 (La2Zn3Ge6 type, Cmcm): band gap 0 eV (a metal, no gap)."], "structure": {"cell": {"a": 4.586, "c": 27.178}, "sites": [["La", "2a", 0, 0, 0], ["La", "2a", 0, 0, 0.3076], ["Au", "2a", 0, 0, 0.5513], ["Au", "4b", 0, 0.5, 0.4001], ["Sn", "2a", 0, 0, 0.4547], ["Sn", "2a", 0, 0, 0.8386], ["Sn", "4b", 0, 0.5, 0.1086], ["Sn", "4b", 0, 0.5, 0.2148]], "relaxed_in": "r²SCAN", "before_relaxation": {"source": "a calculated one, made by putting other elements into a structure from the Materials Project or the Crystallography Open Database and relaxing it with the learned potential PET-OMat", "space_group": "I4mm", "cell": {"a": 4.668, "c": 26.742}, "sites": [["La", "2a", 0, 0, 0], ["La", "2a", 0, 0, 0.3093], ["Au", "2a", 0, 0, 0.5515], ["Au", "4b", 0, 0.5, 0.3988], ["Sn", "2a", 0, 0, 0.453], ["Sn", "2a", 0, 0, 0.8345], ["Sn", "4b", 0, 0.5, 0.1092], ["Sn", "4b", 0, 0.5, 0.2182]]}}, "notes_on_the_results": {"notes": ["The crystal lies 40 meV per atom above another structure of this formula, one built by analogy with a form of La₂Zn₃Ge₆, in space group Cmcm. That structure has a formation energy of −0.574 eV per atom and 25.7 Å³ per atom, and is listed with 22 atoms in its primitive cell. On its own mesh of k-points, that structure's gap is zero in r²SCAN.", "No lower state came from starting with parallel spins."]}, "run_times": {"relaxation_and_ground_state": ["r²SCAN single point, 5 runs (11 atoms): from 12 s (128 k-points, light settings) to 48 s (128 k-points, spin-polarised, light settings) on 4 vCPUs (Intel Xeon), summing to 2.4 min.", "r²SCAN relaxation (11 atoms, 128 k-points, 6 steps): 62 s on 4 vCPUs (Intel Xeon Platinum 8488C).", "r²SCAN single point with band energies (11 atoms, 144 k-points, bands at 87 k-points): 58 s on 4 vCPUs (Intel Xeon 6975P-C).", "r²SCAN single point with density of states (11 atoms, 147 k-points, 1,176-point k-mesh for the density of states): 72 s on 4 vCPUs (Intel Xeon Platinum 8488C).", "r²SCAN+SOC single point with density of states (11 atoms, 147 k-points, 1,176-point k-mesh for the density of states): 3.8 min on 4 vCPUs (Intel Xeon 6975P-C).", "Together these used 38 vCPU-minutes."]}}